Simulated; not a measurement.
{"formula": "Cs2LiAlBr6", "space_group": "Fm-3m", "property": "effective masses", "method": {"name": "r²SCAN+rVV10 without spin–orbit coupling or phonons, as the bare bands' conductivity masses, averaged over each edge's carriers at 300 K", "program": "The DFT code and BoltzTraP2 26.3.1", "known_error": "In our tests against HSE06 with spin–orbit coupling, r²SCAN's mean masses were 8% off for the electrons of 12 semiconductors and 13% off for the holes of nine, which were mostly too light."}, "notes": ["The distance to the next band is the least at one k-point, among the states within 0.1 eV of the edge.", "Spin–orbit coupling splits a degenerate valence top, and in our tests on nine cubic crystals made the holes' density-of-states mass 1.8 times lighter.", "The remaining notes are on the crystal's structure and ground state.", "The gap of a halide in r²SCAN+rVV10 is typically 25 to 35% too narrow, by our tests."], "structure": {"cell": {"a": 10.577}, "sites": [["Cs", "8c", 0.25, 0.25, 0.25], ["Li", "4a", 0, 0, 0], ["Al", "4b", 0.5, 0.5, 0.5], ["Br", "24e", 0.2618, 0, 0]], "relaxed_in": "r²SCAN+rVV10", "starting_structure": "a calculated one from the Alexandria database"}, "values": {"electron_mass_mₑ": 0.42, "electron_density_of_states_mass_mₑ": 0.41, "effective_density_of_conduction_states_at_300_K_per_cm3": 6.6e+18, "conduction_bottom_at": "Γ", "distance_to_the_next_conduction_band_eV": 2.64, "hole_mass_mₑ": 1.5, "hole_density_of_states_mass_mₑ": 5.7, "effective_density_of_valence_states_at_300_K_per_cm3": 3.4e+20, "valence_top_at": "Γ", "distance_to_the_next_valence_band_eV": 0.0}, "ground_state": {"method": "r²SCAN+rVV10", "program": "dft", "energy_above_hull_meV_per_atom": 31, "magnetic_order": "none"}, "notes_on_the_results": {"notes": ["Three bands meet at the valence top, to within 5 meV."]}, "run_times": {"this_property": ["r²SCAN+rVV10 single point with band energies, 2 runs (10 atoms, 3×3×3 k-mesh): 6 s (bands at 2 k-points) and 8 s (bands at 16 k-points) on 4 vCPUs (Intel Xeon).", "r²SCAN+rVV10 single point with band energies, 4 runs (10 atoms, 3×3×3 k-mesh): from 7 s (bands at 84 k-points) to 18 s (bands at 320 k-points) on 16 vCPUs (Intel Xeon), summing to 49 s.", "BoltzTraP2, band interpolation and Boltzmann transport (10 atoms, 7 bands, 215 irreducible k-points): 9 s on 4 vCPUs (Intel Xeon).", "Together these used 15 vCPU-minutes."]}}